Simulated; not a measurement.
{"property": "core-level binding energies and their shifts (XPS)", "surface": "bare NiSi(010), in the setting Pnma, whose b is the shortest axis", "species": "SiMeCl3 (trichloro(methyl)silane), adsorbed whole. 2 of its Cl are each bonded to 1 Ni of the surface; its Si is bonded to 1 Si of the surface; 1 of its Cl is bonded to 1 Si of the surface.", "structure_from": "r²SCAN+rVV10 in our DFT code relaxed it, after a search with a learned potential. It's the lowest structure found in which the adsorbate stays whole, but the search also met a lower product of a reaction. In that functional it lies at -1.38 eV from the clean slab and the free adsorbate.", "series": ["Core levels after adsorption of the methylchlorosilanes on bare NiSi(010), in the setting Pnma, whose b is the shortest axis, changing the number of Cl", "Core levels after adsorption of SiMeCl3 on bare silicides and aluminides, changing the compound"], "slab": "The slab was cut from the bulk crystal, with 5 atomic layers. The lowest 2 are held at the bulk's places. Here its cell has 40 Ni, 41 Si, C, 3 H and 3 Cl in all, on 1.13 nm², which makes 0.89 of the added species per nm². This five-layer slab takes a (1×2) distortion of up to 0.5 Å, which is calculated and not a measured one, and an adsorbate can change it. The clean face is metastable, as a rearranged form of a slab of 80 atoms lies about 0.1 eV lower in r²SCAN+rVV10.", "definition": "A binding energy is the energy that takes one electron out of that atom's core shell, with the other electrons relaxed and the nuclei held, as in the main line of an X-ray photoelectron spectrum (XPS). It counts from the Fermi level. For a shift from a gas, the clean face's work function is added. A shift is this line less the other, so that a positive one is a higher binding energy. Its initial-state part is the change in the depth of the shell's Kohn–Sham level without a hole, and its final-state part is the rest, which is negative where the hole is better screened. Satellites, multiplets and vibrations are left out.", "method": "Plane-wave PAW DFT in VASP 6.6.1, in r²SCAN, RPBE and PBEsol, all on that one structure, with a cutoff of 450 eV, real-space projectors, Gaussian smearing of 0.15 eV, a shifted 3×3 mesh, and the Coulomb kernel cut off across the vacuum. The PAW files are Ni, Si_GW, C, H and Cl_GW. Each energy is the difference of two self-consistent total energies, with and without the hole (ΔSCF). The hole is spherical and has no spin, and the rest of the core is frozen. The runs have no spin. The electron goes to the Fermi level. Our own classical correction, for a charge and its mirror image with the calculated dipole, takes out the repulsion of the hole's periodic images. Charges are Bader's, from critic2, and count the hole's own. They're only a rough guide to a shift, since a hole makes its atom's basin swell, and the border between two atoms of one element moves easily. So a species' gain of Bader electrons overstates what the hole draws from the slab, most of all where its atom is bonded to the surface. A bond here is a distance within about 0.4 Å of the sum of two covalent radii.", "scale": "The calculation gives only differences, so each functional is made to match one measured line of each element, which no shift depends on: Si 2p3/2 at 107.1 eV in SiH4 gas (our estimate from the 107.3 eV that Ozaki et al., 2016 give for Si 2p, which we take for the doublet's centre); Cl 2p3/2 at 207.39 eV in HCl gas (as given by Beach, 1985); C 1s at 290.84 eV in CH4 gas (as given by Wang and Chong, 2025); Ni 2p3/2 at 852.8 eV from the Fermi level in NiAl (as given by Hsu et al., 1988).", "known_errors": "Our lab check was on faces of metals, clean and with atoms or small molecules. r²SCAN missed 19 measured shifts of the substrate's own top atoms by 0.07 eV on average, or 20% of their mean size (RPBE by 0.06 eV and PBEsol by 0.06 eV), and by 0.1 at most, and had the right sign in 15 of the 15 of 0.2 eV or more. It missed 34 binding energies by 0.20 eV on average, or 0.05% (RPBE by 0.26 eV and PBEsol by 0.27 eV), and by 0.7 at most. In a change of those from one species or surface to another it missed by 0.29 eV, or 23% of the changes' mean size. That met our own marks. It had no case like this one, with such a species on this sort of substrate, so these values' errors may be larger. The scale of Ni is set in a metallic crystal, and carries over to other materials less well. On such scales r²SCAN's binding energies of gases were off from measurements by -0.1 to +0.1 eV for Sn, -1.2 to -0.3 eV for Ti, -1.1 to -0.3 eV for Cr, +0.3 to +0.4 eV for Fe and +0.2 to +0.9 eV for Co (at most 0.3%), and no other element was tested. A distance between such a line and another element's has that error too, and shifts between like compounds should be surer. On the molecules by which we chose the PAW files, r²SCAN's shifts differed on average from those of all-electron PySCF, whose whole core relaxes, by 0.18 eV for Si (7%; 6 molecules; 0.11 eV in the final-state part alone), 0.09 eV for Cl (3%; 7 molecules; 0.03 eV in the final-state part alone), 0.05 eV for C (1%; 10 molecules; 0.03 eV in the final-state part alone) and 0.08 eV for Ni (8%; 3 molecules; 0.23 eV in the final-state part alone). In tests on Al, Cu or Ru, a line moved by 0.02 eV on average and 0.07 at most with the holes twice as far apart, at the same coverage (6 holes, in PBEsol); by 0.01 eV on average and 0.02 at most with a finer k-mesh (6 holes, in PBEsol); by 0.04 eV on average and 0.14 at most with a cutoff of 600 eV and exact projectors (6 holes, in r²SCAN). At the top of a tall species the holes' distance moved one by 0.11 eV. No thicker slab of a metal was tested. No shift of a surface species from a free molecule was checked against measurements, and such a one also has the error of the face's vacuum level. The lines are for this coverage, and include the field of the species in the other cells. In three PBEsol tests outside metals, a quarter of the coverage moved a line by 0.14 to 0.37 eV, or 14 to 27% of the species' change to the vacuum level. A line also depends on its structure: bonds 0.02 Å shorter moved one molecule's Hf 4f by 0.22 eV.", "substrate": {"about": "Its own lines are of a hole in a supercell of 96 atoms of the bulk crystal, at the slab's calculated lattice. The scales' crystals have lattices of their own, so even a pure metal's line can differ a little from the one that sets its scale.", "binding_energy_eV": {"Ni 2p3/2": {"r²SCAN": 853.74, "RPBE": 853.68, "PBEsol": 853.66}, "Si 2p3/2": {"r²SCAN": 99.57, "RPBE": 99.68, "PBEsol": 99.77}}, "clean_face's_work_function_eV": {"r²SCAN": 4.72, "RPBE": 4.54, "PBEsol": 4.73}, "work_function_with_the_species_in_r²SCAN_eV": 4.48}, "lines": [{"line": "Si 2p3/2", "atom": "Si1", "which_is": "Si in SiMeCl3, bonded to C and 3 Cl, and to Si of the surface", "atoms_like_it_with_itself": 1, "bond_lengths_ang": {"C": [1.86], "Cl": [2.23, 2.36, 2.41], "surface Si": [2.39]}, "height_over_the_clean_face's_outermost_heavy_atom_ang": 2.2, "binding_energy_eV": {"r²SCAN": 101.39, "RPBE": 101.32, "PBEsol": 101.35}, "shifts": [{"from": "the substrate's own line", "eV": {"r²SCAN": 1.82, "RPBE": 1.64, "PBEsol": 1.58}, "initial-state_part_in_r²SCAN_eV": 1.25, "final-state_part_in_r²SCAN_eV": 0.57}, {"from": "free SiMeCl3's Si bonded to C and 3 Cl", "eV": {"r²SCAN": -3.04, "RPBE": -3.07, "PBEsol": -2.93}, "initial-state_part_in_r²SCAN_eV": -0.15, "final-state_part_in_r²SCAN_eV": -2.89}], "in_r²SCAN": {"bader_charge_without_and_with_the_hole_e": [1.69, 0.87], "species'_gain_of_bader_electrons_with_the_hole": 0.94, "correction_for_the_hole's_images_already_included_eV": -0.01}}, {"line": "Cl 2p3/2", "atom": "Cl2", "which_is": "Cl in SiMeCl3, bonded to Si, and to Si of the surface", "atoms_like_it_with_itself": 1, "bond_lengths_ang": {"Si": [2.23], "surface Si": [2.35]}, "height_over_the_clean_face's_outermost_heavy_atom_ang": 2.1, "binding_energy_eV": {"r²SCAN": 199.75, "RPBE": 199.69, "PBEsol": 199.71}, "shifts": [{"from": "free SiMeCl3's Cl bonded to Si", "eV": {"r²SCAN": -1.81, "RPBE": -1.95, "PBEsol": -1.82}, "initial-state_part_in_r²SCAN_eV": 1.1, "final-state_part_in_r²SCAN_eV": -2.91}], "in_r²SCAN": {"bader_charge_without_and_with_the_hole_e": [-0.75, -0.12], "species'_gain_of_bader_electrons_with_the_hole": 0.54, "correction_for_the_hole's_images_already_included_eV": -0.02}}, {"line": "C 1s", "atom": "C3", "which_is": "C in SiMeCl3, bonded to 3 H and Si", "atoms_like_it_with_itself": 1, "bond_lengths_ang": {"H": [1.09, 1.09, 1.09], "Si": [1.86]}, "height_over_the_clean_face's_outermost_heavy_atom_ang": 3.9, "binding_energy_eV": {"r²SCAN": 284.39, "RPBE": 284.42, "PBEsol": 284.41}, "shifts": [{"from": "free SiMeCl3's C bonded to 3 H and Si", "eV": {"r²SCAN": -1.78, "RPBE": -1.87, "PBEsol": -1.79}, "initial-state_part_in_r²SCAN_eV": 0.1, "final-state_part_in_r²SCAN_eV": -1.88}], "in_r²SCAN": {"bader_charge_without_and_with_the_hole_e": [-0.76, -1.41], "species'_gain_of_bader_electrons_with_the_hole": 0.59, "correction_for_the_hole's_images_already_included_eV": -0.18}}, {"line": "Cl 2p3/2", "atom": "Cl4", "which_is": "Cl in SiMeCl3, bonded to Si, and to Ni of the surface", "atoms_like_it_with_itself": 2, "bond_lengths_ang": {"Si": [2.41], "surface Ni": [2.35]}, "height_over_the_clean_face's_outermost_heavy_atom_ang": 2.1, "binding_energy_eV": {"r²SCAN": 198.43, "RPBE": 198.46, "PBEsol": 198.5}, "shifts": [{"from": "free SiMeCl3's Cl bonded to Si", "eV": {"r²SCAN": -3.13, "RPBE": -3.19, "PBEsol": -3.03}, "initial-state_part_in_r²SCAN_eV": -0.26, "final-state_part_in_r²SCAN_eV": -2.87}], "in_r²SCAN": {"bader_charge_without_and_with_the_hole_e": [-0.67, -0.06], "species'_gain_of_bader_electrons_with_the_hole": 0.54, "range_of_the_like_atoms'_initial-state_shifts_from_this_one_eV": [0.0, 0.08], "correction_for_the_hole's_images_already_included_eV": -0.03}}, {"line": "Ni 2p3/2", "atom": "Ni5", "which_is": "surface Ni bonded to 4 Si, and to Cl of the species", "atoms_like_it_with_itself": 2, "bond_lengths_ang": {"Si": [2.24, 2.25, 2.33, 2.37], "species Cl": [2.34]}, "height_over_the_clean_face's_outermost_heavy_atom_ang": 0.2, "binding_energy_eV": {"r²SCAN": 852.85, "RPBE": 852.82, "PBEsol": 852.83}, "shifts": [{"from": "the substrate's own line", "eV": {"r²SCAN": -0.89, "RPBE": -0.86, "PBEsol": -0.84}, "initial-state_part_in_r²SCAN_eV": -0.84, "final-state_part_in_r²SCAN_eV": -0.05}], "in_r²SCAN": {"bader_charge_without_and_with_the_hole_e": [-0.31, 0.05], "range_of_the_like_atoms'_initial-state_shifts_from_this_one_eV": [0.0, 0.06], "correction_for_the_hole's_images_already_included_eV": 0.0}}, {"line": "Si 2p3/2", "atom": "Si6", "which_is": "surface Si bonded to 4 Ni and Si, and to Cl of the species", "atoms_like_it_with_itself": 1, "bond_lengths_ang": {"Ni": [2.25, 2.34, 2.35, 2.39], "Si": [2.41], "species Cl": [2.35]}, "height_over_the_clean_face's_outermost_heavy_atom_ang": -0.1, "binding_energy_eV": {"r²SCAN": 99.93, "RPBE": 99.99, "PBEsol": 100.1}, "shifts": [{"from": "the substrate's own line", "eV": {"r²SCAN": 0.36, "RPBE": 0.31, "PBEsol": 0.33}, "initial-state_part_in_r²SCAN_eV": 0.34, "final-state_part_in_r²SCAN_eV": 0.02}], "in_r²SCAN": {"bader_charge_without_and_with_the_hole_e": [0.59, -0.17], "correction_for_the_hole's_images_already_included_eV": 0.0}}, {"line": "Si 2p3/2", "atom": "Si7", "which_is": "surface Si bonded to 4 Ni and Si, and to Si of the species", "atoms_like_it_with_itself": 1, "bond_lengths_ang": {"Ni": [2.28, 2.39, 2.39, 2.46], "Si": [2.48], "species Si": [2.39]}, "height_over_the_clean_face's_outermost_heavy_atom_ang": 0.1, "binding_energy_eV": {"r²SCAN": 99.22, "RPBE": 99.33, "PBEsol": 99.45}, "shifts": [{"from": "the substrate's own line", "eV": {"r²SCAN": -0.35, "RPBE": -0.35, "PBEsol": -0.31}, "initial-state_part_in_r²SCAN_eV": -0.36, "final-state_part_in_r²SCAN_eV": 0.01}], "in_r²SCAN": {"bader_charge_without_and_with_the_hole_e": [0.42, -0.65], "correction_for_the_hole's_images_already_included_eV": 0.0}}], "agreement_of_the_functionals": {"shifts_whose_sign_they_agree_on": 8, "shifts_whose_sign_they_disagree_on": 0, "their_mean_span": "0.11 eV, or 7% of the shifts' mean size"}, "clean_face's_top_atoms'_binding_energies_in_r²SCAN_eV": ["Si bonded to 4 Ni and Si, 0.0 Å deep: 98.99", "Ni bonded to 4 Si, 0.0 Å deep: 852.90", "Si bonded to 5 Ni, 0.0 Å deep: 99.49", "Ni bonded to 5 Si, 0.1 Å deep: 852.82", "Ni bonded to 6 Si, 1.4 Å deep: 853.49", "Si bonded to 6 Ni and Si, 1.7 Å deep: 99.35", "Ni bonded to 6 Si, 2.0 Å deep: 853.55"], "structure": {"about": "In Å, with z along the outward normal. The atoms with lines are numbered, and the rest of the species and the slab's nearest atoms follow.", "cell_ang": [[10.179, 0.0, 0.0], [0.0, 11.095, 0.0], [0.0, 0.0, 22.0]], "atoms": ["Si1 0.00 0.00 0.00", "Cl2 1.94 1.10 -0.10", "C3 -0.58 -0.23 1.75", "Cl4 -0.95 2.21 -0.07", "Ni5 2.27 -2.36 -1.99", "Si6 1.50 1.94 -2.25", "Si7 -0.99 -0.76 -2.04", "H 0.16 0.16 2.44", "H -0.71 -1.30 1.96", "H -1.52 0.30 1.92", "Cl 1.36 -1.93 0.12", "Si 3.25 -3.26 -3.80", "Ni -0.25 3.33 -2.01", "Si 3.99 -0.94 -2.31", "Ni -2.70 -2.27 -2.15", "Si 0.84 -1.44 -3.58", "Ni 2.39 4.10 -2.32", "Ni -0.06 0.80 -3.60", "Si 1.57 -4.61 -2.27", "Ni -2.60 0.25 -3.48", "Ni 2.45 0.23 -3.62", "Si 3.43 2.45 -3.60", "Ni -0.22 -3.08 -2.26", "Ni 4.95 -3.05 -2.32", "Si 0.71 4.27 -3.82", "Si -1.77 -3.25 -3.88", "Si 1.51 1.34 -5.40", "Si -1.02 -0.31 -5.37", "Si -3.60 1.90 -2.20", "Ni -2.74 4.09 -2.31", "Ni 2.37 -1.82 -5.41", "Si -1.65 2.46 -3.61"]}, "run_times": ["the ground state of a slab in VASP, in PBEsol and then RPBE and then r²SCAN (88 atoms): 2,590 s on 16 vCPUs (AMD EPYC).", "a core hole of a slab in VASP, in PBEsol and then RPBE and then r²SCAN, 7 runs (88 atoms): 1,381 to 2,396 s each on 16 vCPUs (AMD EPYC, Intel Xeon)."]}